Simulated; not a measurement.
{"formula": "Mg3Fe2O7", "space_group": "Cmc2_1", "property": "band gap and magnetic moments under pressure", "method": {"name": "r²SCAN+U (U = 2.5 eV on Fe), from cells of slightly less and more volume with the shape and atoms relaxed, at 0 K", "program": "dft", "known_error": "In our tests of r²SCAN on nine mostly stiff crystals without moments, the gap's dE/d ln V was on average 1.0 eV from the measured one and its dE/dP 7 meV per GPa, though a soft crystal's error per GPa can be many times that, and those tests say nothing of a magnet's slopes."}, "notes": ["The remaining notes are on the crystal's structure and ground state.", "In our tests on oxides, the gap in r²SCAN with a U missed measured ones by 0.5 eV on average, and was about as often too wide as too narrow.", "r²SCAN+U can choose the wrong magnetic order, or give one to a crystal that really has none."], "values": {"gap_slope_with_pressure_meV_per_GPa": -9.5, "gap_slope_with_log_volume_eV": 1.53, "least_direct_gap_slope_with_log_volume_eV": 1.46, "log_moment_slope_with_log_volume": 0.25, "hydrostatic_bulk_modulus_GPa": 160}, "structure": {"cell": {"a": 17.212, "b": 5.037, "c": 5.397}, "sites": [["Mg", "4a", 0, 0.2392, 0], ["Mg", "8b", 0.1912, 0.2436, 0.1574], ["Fe", "8b", 0.1047, 0.248, 0.579], ["O", "4a", 0, 0.378, 0.6278], ["O", "8b", 0.0783, 0.0613, 0.2384], ["O", "8b", 0.1324, 0.4535, 0.8868], ["O", "8b", 0.2056, 0.129, 0.528]], "relaxed_in": "r²SCAN+U (U = 2.5 eV on Fe)", "starting_structure": "a calculated one from the Alexandria database"}, "ground_state": {"method": "r²SCAN+U", "program": "dft", "energy_above_hull_meV_per_atom": 103, "band_gap_eV": 0.53, "magnetic_order": "antiferromagnetic"}, "notes_on_the_results": {"notes": ["With 2% less and more volume (steps of 0.02 in ln V), and the shape and atoms relaxed, in the same magnetic order, the pressure changes by +3.35 and −3.05 GPa, which is a bulk modulus of 160 GPa. Each 1% of volume changes a by 0.31%, b by 0.36% and c by 0.33%.", "The r²SCAN+U gap changes by −31 meV when squeezed and by +30 meV when stretched, so dE/d ln V is 1.53 eV and dE/dP is −9.5 meV per GPa.", "The least direct gap changes by −29 meV when squeezed and by +29 meV when stretched, so its dE/d ln V is 1.46 eV and its dE/dP is −9.1 meV per GPa.", "The integral of the spin density's size, which is 0.68 μB per atom, changes by −0.51% when squeezed and by +0.49% when stretched, so d ln m/d ln V is 0.25."]}, "run_times": {"this_property": ["r²SCAN+U relaxation in a fixed cell, 7 runs (48 atoms, 96 k-points, spin-polarised): from 61 s (1 step) to 2.8 min (5 steps) on 16 vCPUs (AMD EPYC), summing to 14 min.", "r²SCAN+U single point with band energies, 3 runs (48 atoms, 96 k-points, spin-polarised): from 81 s to 1.8 min (both of those: bands at 36 k-points) on 16 vCPUs (AMD EPYC), summing to 4.7 min.", "Together these used 5.1 vCPU-hours."]}}